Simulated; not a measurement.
{"formula": "CoBO3", "space_group": "P-1", "property": "magnetic ordering temperature, exchange couplings and magnons", "method": {"name": "r²SCAN+U (U = 2.3 eV on Co) fit to collinear orders' energies, with a classical Monte Carlo", "program": "The DFT code and UppASD 6.0.2", "known_error": "On oxides and fluorides with a U it was mostly too low, and came within a quarter of the measured ordering temperature for 7 of 9 in our first test but only 1 of 11 in a second, where it gave 0.1 to 2 times the measured one, and it was far too high for a ferromagnetic iodide."}, "notes": ["These values belong to the calculated collinear order, which may well not be the real one, and another order would have others.", "The couplings are from the energies of collinear orders, with the relaxed crystal held. 26 runs were made, in cells of up to 20 atoms. The k-meshes have 40 to 90 points.", "The magnons are from linear spin-wave theory without anisotropy.", "The Curie–Weiss temperature is much rougher than an ordering temperature, and can have the wrong sign where couplings compete.", "A coupling's neighbours are the number of such pairs that an atom of its first site has, on average.", "With the same couplings, quantum spins S would have mean-field and Curie–Weiss temperatures (S + 1)/S times as large as these classical ones.", "With a U the couplings and magnons may still be too strong. Classical spins order too low, which can hide that in the temperature.", "The remaining notes are on the crystal's structure and ground state.", "In our tests on oxides, the gap in r²SCAN with a U missed measured ones by 0.5 eV on average, and was about as often too wide as too narrow.", "r²SCAN+U can choose the wrong magnetic order, or give one to a crystal that really has none."], "caution": "The crystal's structure or ground state is in some doubt; see the notes after the results.", "values": {"neel_temperature_K": 99, "mean_field_temperature_K": 139, "curie_weiss_temperature_K": -136, "model_keeps_the_order": true, "magnon_bandwidth_meV": 21, "fastest_magnon_speed_km_per_s": 11, "slowest_magnon_speed_km_per_s": 3.8, "mean_spins_with_what_they_induce_μB": {"Co": 4.0}, "chief_couplings": [{"pair": "Co–Co", "distance_Å": 3.07, "neighbours": 1, "spins": "parallel", "J_meV": 4.3}, {"pair": "Co–Co", "distance_Å": 3.1, "neighbours": 1, "spins": "opposed", "J_meV": -0.37}, {"pair": "Co–Co", "distance_Å": 4.37, "neighbours": 1, "spins": "parallel", "J_meV": -0.12}, {"pair": "Co–Co", "distance_Å": 4.71, "neighbours": 1, "spins": "opposed", "J_meV": -4.28}, {"pair": "Co–Co", "distance_Å": 4.8, "neighbours": 2, "spins": "parallel", "J_meV": -0.35}, {"pair": "Co–Co", "distance_Å": 4.86, "neighbours": 1, "spins": "parallel", "J_meV": -2.83}, {"pair": "Co–Co", "distance_Å": 5.12, "neighbours": 1, "spins": "opposed", "J_meV": -7.43}, {"pair": "Co–Co", "distance_Å": 5.23, "neighbours": 2, "spins": "opposed", "J_meV": -4.21}, {"pair": "Co–Co", "distance_Å": 5.42, "neighbours": 2, "spins": "opposed", "J_meV": -6.77}, {"pair": "Co–Co", "distance_Å": 5.46, "neighbours": 2, "spins": "opposed", "J_meV": -0.55}, {"pair": "Co–Co", "distance_Å": 6.13, "neighbours": 2, "spins": "opposed", "J_meV": -0.16}, {"pair": "Co–Co", "distance_Å": 6.72, "neighbours": 2, "spins": "parallel", "J_meV": -0.07}, {"pair": "Co–Co", "distance_Å": 7.49, "neighbours": 2, "spins": "parallel", "J_meV": -0.06}]}, "structure": {"cell": {"a": 4.795, "b": 5.232, "c": 5.464, "alpha": 88.87, "beta": 73.07, "gamma": 65.32}, "sites": [["Co", "2i", 0.0596, 0.3487, 0.239], ["B", "2i", 0.3796, 0.7094, 0.2422], ["O", "2i", 0.1914, 0.9798, 0.2137], ["O", "2i", 0.237, 0.5515, 0.3861], ["O", "2i", 0.2937, 0.4076, 0.8804]], "relaxed_in": "r²SCAN+U (U = 2.3 eV on Co)", "starting_structure": "a calculated one from the Alexandria database"}, "ground_state": {"method": "r²SCAN+U", "program": "dft", "energy_above_hull_meV_per_atom": 114, "magnetic_order": "antiferromagnetic", "kind_of_order_is_decided_in_this_method": false}, "notes_on_the_results": {"notes": ["They are fitted to E = −Σ J e·e over pairs of unit vectors, so a positive J favours parallel spins. There are 15 couplings, out to 7.5 Å, which take in those of longer bonds. Of the couplings, 2 are too small to tell from none, and taken as none. The fit has no separate term for 5 bonds within that reach, the shortest at 6.25 Å, so their couplings are either missing or taken in by others. The fit misses the energies by 0.05 meV per spin, where those energies span 35 meV per spin.", "All of one atom's couplings add up to: Co +35.8 meV. In such a sum each counts as positive where it favours this order. In the model, parallel spins lie 35 meV per spin above this order, with the structure held.", "In the model this order is stable against every small turn, so no spiral, canting or other order lies lower.", "The remaining notes are on the crystal's structure and ground state.", "Another structure of this formula, one built by analogy with a form of FeBO₃, in space group R-3c, lies 64 meV per atom below the crystal."]}, "run_times": {"this_property": ["r²SCAN+U single point, 24 runs (20 atoms, spin-polarised): from 6 s to 17 s (both of those: 45 k-points) on 16 vCPUs, summing to 3.9 min.", "r²SCAN+U single point, 2 runs (10 atoms, 90 k-points, spin-polarised): 19 to 33 s each on 4 vCPUs (Intel Xeon).", "UppASD, classical Heisenberg Monte Carlo temperature scan with the model's ground state and spin waves (4 spins and 40 couplings per cell, supercells of some thousands of spins): 28 s on 16 vCPUs (AMD EPYC).", "Together these used 73 vCPU-minutes."]}}